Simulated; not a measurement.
{"formula": "Y3Pd2Ge4", "space_group": "C2/m", "property": "plasma frequency and Fermi velocity", "method": {"name": "r²SCAN", "program": "The DFT code and BoltzTraP2 26.3.1", "known_error": "In our tests on 28 metals, its plasma frequencies missed the measured ones by 13% in the median and were mostly too high, most of all in the magnets Fe and FeSn, at 1.7 and 2.6 times the measured."}, "notes": ["BoltzTraP2 interpolated the bands from 2664 irreducible k-points. The sums over the Fermi surface are at 300 K, without spin–orbit coupling. The plasma frequency is Drude's, unscreened. All electrons are taken to have one mean free path λ, which isn't calculated. Correlations that make electrons heavier are left out."], "structure": {"cell": {"a": 10.789, "b": 4.257, "c": 8.255, "beta": 107.71}, "sites": [["Y", "2a", 0, 0, 0], ["Y", "4i", 0.3718, 0, 0.3059], ["Pd", "4i", 0.3125, 0, 0.64], ["Ge", "4i", 0.0769, 0, 0.4004], ["Ge", "4i", 0.2911, 0, 0.9356]], "relaxed_in": "r²SCAN", "starting_structure": "a calculated one from the Alexandria database"}, "values": {"plasma_frequency_eV": 3.09, "rms_fermi_velocity_1e5_m_per_s": 4.81, "resistivity_times_mean_free_path_1e-16_ohm_m2": 25.8, "lowest_plasma_frequency_eV": 2.01, "highest_plasma_frequency_eV": 3.72, "resistivity_times_mean_free_path_along_best_axis_1e-16_ohm_m2": 18.7, "resistivity_times_mean_free_path_along_worst_axis_1e-16_ohm_m2": 55.0}, "ground_state": {"method": "r²SCAN", "program": "dft", "energy_above_hull_meV_per_atom": 22, "magnetic_order": "none"}, "notes_on_the_results": {"notes": ["The plasma frequency is 3.72 eV along b, 3.28 at 4° from a and 2.01 at 4° from the normal to the ab plane, with a root mean square of 3.09. On their own k-mesh, these sums have 0.32 states per eV and atom at the Fermi level.", "The resistivity times λ is 18.7 × 10⁻¹⁶ Ω m² along b, 22.4 at 2° from a and 55.0 at 2° from the normal to the ab plane, with a harmonic mean of 25.8."]}, "run_times": {"this_property": ["r²SCAN single point with band energies, 8 runs (9 atoms, 240 k-points): from 8 s (bands at 134 k-points) to 28 s (bands at 1,332 k-points) on 16 vCPUs (AMD EPYC), summing to 2.6 min.", "BoltzTraP2, band interpolation and Boltzmann transport, 4 runs (9 atoms, 6 bands): from 5 s (349 irreducible k-points) to 29 s (2,664 irreducible k-points) on 4 vCPUs, summing to 47 s.", "Together these used 44 vCPU-minutes."]}}